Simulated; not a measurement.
{"formula": "Ni5O4(AsO4)2", "space_group": "C2", "property": "vacancy", "of": {"defect": "As vacancy", "charge": 0}, "method": {"name": "r²SCAN+U (U = 2.4 eV on Ni) supercell, relaxed in a fixed cell", "program": "dft", "known_error": ""}, "notes": ["It is in a ferrimagnetic supercell of 76 atoms that repeats every 10.0 Å.", "In the compound the chemical potential of As is at most its element's, and wherever it is lower, the vacancy costs less by as much.", "Only the neutral defect was calculated, though in a crystal with a gap a charged one may cost less.", "The remaining notes are on the crystal's structure and ground state.", "In our tests on oxides, the gap in r²SCAN with a U missed measured ones by 0.5 eV on average, and was about as often too wide as too narrow.", "r²SCAN+U can choose the wrong magnetic order, or give one to a crystal that really has none.", "With a U, an order of the d orbitals can distort a crystal far more than it really does."], "caution": "Some of these results are doubtful; see the notes after them.", "structure": {"cell": {"a": 9.328, "b": 8.63, "c": 5.054, "beta": 96.25}, "sites": [["Ni", "2a", 0, 0, 0], ["Ni", "2a", 0, 0.3314, 0], ["Ni", "2a", 0, 0.6637, 0], ["Ni", "2b", 0, 0.4887, 0.5], ["Ni", "2b", 0, 0.8428, 0.5], ["As", "4c", 0.1846, 0.1662, 0.5522], ["O", "4c", 0.0905, 0.4939, 0.8451], ["O", "4c", 0.0928, 0.8314, 0.8615], ["O", "4c", 0.1175, 0.1676, 0.8567], ["O", "4c", 0.1304, 0.009, 0.3735], ["O", "4c", 0.1305, 0.6623, 0.3836], ["O", "4c", 0.1309, 0.3276, 0.3768]], "relaxed_in": "r²SCAN+U (U = 2.4 eV on Ni)", "starting_structure": "a calculated one from the Materials Project"}, "values": {"formation_energy_with_its_atom_put_in_its_element_eV": 7.57, "element_as": "black As (space group Cmce, not its usual form)", "change_of_net_moment_muB": -1.0}, "ground_state": {"method": "r²SCAN+U", "program": "dft", "energy_above_hull_meV_per_atom": 96, "magnetic_order": "ferrimagnetic"}, "notes_on_the_results": {"notes": ["Those differ slightly, which adds to the error of any difference between the runs, and can by itself fail a check.", "Relaxing moves the nearest atoms: 4 O by between 1.00 Å inwards and 0.30 Å outwards. That counts only the distance from the site, and the whole move is up to 1.77 Å. The distances that shorten by 0.4 Å or more, to under 3.6 Å, are 1 O–O from 2.75 to 1.29 Å, 1 O–O from 2.81 to 1.47 Å, 1 As–O from 3.29 to 2.77 Å, 2 Ni–O from 4.43 to 2.89 Å, 1 Ni–O from 3.51 to 2.90 Å, 1 O–O from 2.81 to 2.32 Å and 2 more, which may include new bonds.", "The crystal's gap in r²SCAN+U is 0.12 eV, and the vacancy leaves no level deep in it, and no free electrons or holes.", "If As's charge in the crystal is +5, as was assumed, its vacancy leaves five holes. A U can hold them on single atoms, so relaxations were started with them on chosen atoms, and with none chosen. In the lowest, they go partly to 1 Ni at 3.3 Å from the empty site. The moment within that atom's sphere is 1.1 μB, against 1.7 in the crystal. Every start ended in that state. No start put a lone hole on a single anion. Other placements may be lower.", "A learned potential (PET-OMat) gave DFT its first guess. It also pushed the atoms around this vacancy to look for other minima, and the lowest that it reached in that way led DFT to the form that counts. Such a search can miss a still lower one. Five further starting structures for DFT had a new bond or two between the vacancy's anions, or one anion moved into the empty site. Those gave no clearly lower form. Also relaxed: the same site from a starting structure with bonded anions, 0.04 eV higher (its largest move is O's 1.65 Å and its shortest new contact is O–O at 1.22 Å); the same site from a starting structure with an anion in the empty site, 0.54 eV higher (its largest move is O's 1.82 Å and its shortest new contact is O–O at 1.34 Å); the same site from a starting structure with bonded anions, 0.74 eV higher (its largest move is O's 1.69 Å and its shortest new contact is O–O at 1.22 Å); the same site from a starting structure with an anion in the empty site, 1.14 eV higher; the same site from a starting structure with bonded anions, 1.73 eV higher, or less, since a start of its electrons didn't finish.", "The remaining notes are on the crystal's structure and ground state.", "The crystal's relaxation began in space group C2/m with 19 atoms in the primitive cell, and didn't keep that symmetry."]}, "run_times": {"this_property": ["The learned potential PET-OMat, relaxations of a supercell with a vacancy (75 atoms, 1 defect position): 78 s on 16 vCPUs (Intel Xeon).", "r²SCAN+U relaxation in a fixed cell, 18 runs (16 k-points, spin-polarised): from 2.6 min (75 atoms, 8 steps) to 12 min (75 atoms, 17 steps) on 16 vCPUs (AMD EPYC), summing to 1.7 h.", "r²SCAN+U single point, 4 runs (spin-polarised): from 20 s (19 atoms, 64 k-points) to 4.6 min (75 atoms, 60 k-points) on 16 vCPUs (AMD EPYC), summing to 9.5 min.", "r²SCAN+U relaxation in a fixed cell, with its SCF unconverged, 2 runs (75 atoms, 16 k-points, spin-polarised): 31 min (1 step) and 38 min (3 steps) on 16 vCPUs (AMD EPYC).", "r²SCAN+U relaxation in a fixed cell (75 atoms, 16 k-points, spin-polarised, 16 steps): 2.9 h on 32 vCPUs (AMD EPYC).", "Together these used 141 vCPU-hours.", "Its runs, timed or not, include those on the perfect crystal, but not any shared ones behind its element's energy."]}}